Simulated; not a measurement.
{"formula": "AgF", "space_group": "Fm-3m", "property": "the optical frequencies, with the atoms that move in each", "method": {"name": "lattice dynamics at Γ, starting from the crystal as relaxed in BLYP", "program": "our DFT code", "run_in": "BLYP", "as_run": ["Our DFT code calculated the vibrations at Γ by perturbation theory in BLYP, for the relaxed crystal."], "in_general": "The harmonic frequencies at the zone centre of the primitive cell are calculated in the ground state's own method and magnetic order, for a metal or an insulator. They leave out the longitudinal shift, anharmonicity and the rest of the zone, so they can't show that a crystal is stable. Against 15 or more crystals' measurements, r²SCAN's and HSE06's highest frequency was typically 2 or 3% off, more if soft. Our DFT code gives the force constants, or VASP the forces on displaced atoms, from which our own scripts take them. The scripts impose the crystal's symmetry and the acoustic sum rule, and find the modes."}, "notes": ["Our DFT code calculated the vibrations at Γ by perturbation theory in BLYP, for the relaxed crystal."], "structure": {"cell": {"a": 5.105}, "sites": [["Ag", "4a", 0, 0, 0], ["F", "4b", 0.5, 0.5, 0.5]], "relaxed_in": "BLYP", "starting_structure": "a measured one from the Crystallography Open Database"}, "values": {"lowest_optical_vibration_at_Γ_in_cm⁻¹": 141, "highest_vibration_at_Γ_without_the_longitudinal_shift_in_cm⁻¹": 141}, "notes_on_the_results": {"notes": ["Optical vibrations at Γ in cm⁻¹: 141 (×3). Its kinetic energy is 85% F and 15% Ag.", "Each element's frequency in cm⁻¹, if one of its atoms moved in every primitive cell, all in step, with the other atoms held, as a root mean square over sites and directions: Ag 54 and F 130. That leaves out the forces between an atom and its own copies, the nearest 3.6 Å away, so an atom that moved alone could be far faster. The root mean square of all the frequencies at Γ, with the three acoustic ones as zero, is 99 cm⁻¹."]}, "run_times": {"this_calculation": ["Our DFT code, BLYP DFPT Γ-point phonons with their ground state (2 atoms, 18×18×18 k-mesh): 22 s on 4 vCPUs (Intel Xeon)."]}}